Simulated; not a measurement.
{"fragment": "H", "formula": "H", "covered_by": "PhEt*, 3 in the cell, or 1.7 a nm²", "abbreviations": {"PhEt": "ethylbenzene, C8H10"}, "face": "Mo(110)", "about": "Part of a network of reactions for the thermal atomic layer deposition of Mo on itself. The slab was cut from the crystal at rev-vdW-DF2's lattice (a = 3.149 Å), and is 6.7 Å thick, with its lowest 50% of atoms held. In rev-vdW-DF2's tests of this slab with Cl, CO and an adatom, a finer k-mesh than the energies' moved an energy of adsorption by up to 0.03 eV (1.5%), a wider cell (where the site was the same) by 0.02 eV (0.8%), and more held layers by 0.02 eV (0.9%), where the percentages are of those energies' mean size. ", "method": "Plane-wave PAW DFT in our DFT code. rev-vdW-DF2 made the structures and vibrations, from starts that learned potentials proposed, and r²SCAN+rVV10, optB88-vdW and RPBE are single points on those structures. optB88-vdW is close kin to rev-vdW-DF2, so their agreement shows little. RPBE has no dispersion, so it binds large fragments too weakly, to the slab and to each other. A star marks what is adsorbed. Energies are electronic, with no zero-point energy unless they say so. PET-MAD ran with D3 dispersion. The slab is Mo100, with its lowest 50 atoms held, in a cell of 1.75 nm² by 25 Å, with a dipole correction. Its k-mesh is 2×2 shifted for structures and 3×3 for energies, which are extrapolated from a Gaussian smearing of 0.2 eV. Each energy had a search for lower electronic states. rev-vdW-DF2's also tested for a magnet, and the other methods have spin only where it found one. In a bond or a structure the slab's atoms are marked (s) and the layer's (l), and z is from the slab's highest atom under the layer alone. Atoms count as bonded within 1.22 times the sum of their covalent radii plus 0.1 Å, and hollows of different stacking aren't told apart. Wavenumbers are with the slab held still, so by the reduced mass the stretch of a bond to one of its atoms is too low, by up to about half where that atom is much the lighter. The layer is held still too, so the stretch of a heavy atom's bond to one of its light atoms can be several times too low. The layer's copies are spectators, and whatever the equation names is added to them. Every structure has that same count, which stay whole on the slab but are arranged anew, and its energy is taken against the layer alone, as its own search arranged it, which needn't be the lowest way. What is added can squeeze the spectators into the rest of a small cell, which can cost more than on a wide face at this coverage. Only a metal atom that is added, bare or in a complex, may bond to spectators, and not if one of its ligands is their like. Any other bond to one counts as another species, and so as another step. Whether such a layer would form, or last at a process's temperature, isn't tested here.", "the_layer_alone_in_rev-vdW-DF2": {"copies_by_their_bonds": {"C to 1 Mo (×3); C to 2 Mo (×2); C to 3 Mo": 3}}, "known_errors": ["Against 9 binding energies of H, O and small molecules on Ru, Rh and Ir, derived from measurements, the mean absolute error was 0.33 eV (29% of the mean size) in rev-vdW-DF2, 0.49 (43%) in r²SCAN+rVV10, 0.33 (29%) in optB88-vdW and 0.29 (25%) in RPBE. In rev-vdW-DF2, all of them were too strong. RPBE's error is mostly that of NH₃ and two alkanes, which it binds too weakly or not at all. In rev-vdW-DF2, 7 differences between them of over 0.2 eV (0.61 on average) were 25% off, and 100% had the right sign. So rev-vdW-DF2 missed our pass mark (0.2 eV and 25%, with differences under 50% off and 85% right in sign). Trends between faces are barely tested. No measured case had a halogen, a precursor or a large ligand, or was on Mo or a compound.", "That check is of clean faces. Among spectators only two values were checked, water's binding among O on Ru and CO's barrier to burning among O on Rh (with 0.44 of a layer, against the measured 0.5), and the mean absolute error was 0.18 eV (20% of the mean size) in rev-vdW-DF2, 0.33 (37%) in r²SCAN+rVV10, 0.18 (21%) in optB88-vdW and 0.27 (30%) in RPBE. These are too few for a pass.", "A lower arrangement may exist. A fragment that is no step's reactant has seldom had such a start.", "Of 161 random states and tops on covered faces, a search twice as long from another seed found one lower by over 0.1 eV for 29 (18%), by 1.12 eV at most, and only a higher one for 25. It found one for 1 of the 2 that had none.", "In 14 random cases with no spin in the narrower cells, VASP's r²SCAN+rVV10 gave the saddles' heights over their two ends within 0.008 eV of this program's on average (1.0% of their mean size), and 0.04 eV at worst."], "search": "The learned potential PET-MAD relaxed 56 starts, and then 32 changes to the lowest. Another learned potential relaxed the lowest again. DFT relaxed 4 of the proposed structures.", "reaction": "0.5 H2(g) → H*", "its_energy_eV": {"covered": {"rev-vdW-DF2": -0.71, "r²SCAN+rVV10": -0.81, "optB88-vdW": -0.67, "RPBE": -0.55, "range": "0.26 eV, 38% of their mean size (0.14 eV without RPBE)", "signs": "agree"}, "clean": {"rev-vdW-DF2": -0.7, "r²SCAN+rVV10": -0.81, "optB88-vdW": -0.67, "RPBE": -0.58}}, "rise_from_the_clean_face_eV": {"rev-vdW-DF2": 0.0, "r²SCAN+rVV10": 0.01, "optB88-vdW": 0.0, "RPBE": 0.03, "range": "0.03 eV, of values near zero (0.01 eV without RPBE)", "signs": "too near zero to tell"}, "in_rev-vdW-DF2": {"bonded": "H to 3 Mo", "bonded_on_the_clean_face": "H to 3 Mo", "bonds_to_the_slab_Å": {"H1–Mo(s)": [1.94, 2.04, 2.05]}, "bader_charge_e": -0.47, "work_function_eV": {"the_layer_alone": 3.58, "with_it": 3.57}, "wavenumbers_cm-1": "748 774 1145", "to_the_nearest_spectators_Å": ["H1–H(l) 2.88", "H1–H(l) 2.92", "H1–H(l) 4.69"], "structure_Å": "H1 0.00 0.00 0.99; Mo(s) -0.33 -1.68 -0.13; Mo(s) -1.28 0.89 -0.16; Mo(s) 1.48 0.85 -0.14; H(l) -0.43 -2.37 2.57; H(l) -0.72 2.16 2.81; H(l) 4.49 0.78 2.09"}, "notes": ["Some of the clean face's values are from a cell of another width."], "run_times": ["a search for a fragment's layers with the learned potential PET-MAD (226 atoms): 3,383 s on 16 vCPUs (AMD EPYC).", "anneals by molecular dynamics, and relaxations with a learned potential, and not DFT (154 atoms): 136 s on one shared H100.", "relaxations with a learned potential, and not DFT, 2 runs (154 to 155 atoms): 2 s each on one shared H100.", "rev-vdW-DF2 relaxation of a slab in our DFT code, 9 runs (154 to 155 atoms): 256 to 639 s each on 16 vCPUs (AMD EPYC).", "a run of our DFT code that needed more memory (154 atoms): 186 s on 16 vCPUs (AMD EPYC).", "rev-vdW-DF2 single point on a slab in our DFT code, with a search for lower electronic states (154 atoms): 259 s on 32 vCPUs (AMD EPYC).", "a search for a fragment's poses with the learned potential PET-MAD (101 atoms): 42 s on 16 vCPUs (AMD EPYC).", "a search for a fragment's poses among spectators with the learned potential PET-MAD (155 atoms): 329 s on 16 vCPUs (Intel Xeon).", "rev-vdW-DF2 single point on a slab in our DFT code, with a search for lower electronic states, 3 runs (154 to 155 atoms): 61 to 1,330 s each on 16 vCPUs (AMD EPYC, Intel Xeon).", "r²SCAN+rVV10 single point on a slab in our DFT code, with a search for lower electronic states, 2 runs (154 to 155 atoms): 332 to 458 s each on 16 vCPUs (AMD EPYC).", "optB88-vdW single point on a slab in our DFT code, with a search for lower electronic states, 2 runs (154 to 155 atoms): 117 to 182 s each on 16 vCPUs (AMD EPYC).", "RPBE single point on a slab in our DFT code, with a search for lower electronic states, 2 runs (154 to 155 atoms): 88 to 124 s each on 16 vCPUs (AMD EPYC).", "rev-vdW-DF2 force constants of an adsorbate by finite differences in our DFT code (155 atoms): 252 s on 16 vCPUs (Intel Xeon)."]}